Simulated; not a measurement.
{"formula": "SrCu(SeO3)2", "space_group": "C2/c", "property": "refractive index and optical absorption", "method": {"name": "r²SCAN by independent particles, moved to HSE06's gap, without excitons, local fields, phonons or spin–orbit coupling", "program": "dft", "known_error": "We have no test on magnets, and in our tests on 54 other crystals with direct gaps over 1.2 eV, it missed the refractive index measured below the gap by 3% on average."}, "notes": ["The onsets share the error of HSE06's gap. In our tests on nine magnetic oxides of copper, HSE06's gap was always wider than the measured one, by 1.4 eV on average.", "The remaining notes are on the crystal's structure and ground state.", "r²SCAN can choose the wrong magnetic order, or give one to a crystal that really has none."], "caution": "Some of these results are doubtful; see the notes after them.", "structure": {"cell": {"a": 8.009, "b": 5.135, "c": 14.913, "beta": 90.35}, "sites": [["Sr", "4e", 0, 0.0544, 0.25], ["Cu", "4a", 0, 0, 0], ["Se", "8f", 0.1461, 0.4969, 0.4071], ["O", "8f", 0.0249, 0.293, 0.0823], ["O", "8f", 0.0495, 0.2058, 0.8957], ["O", "8f", 0.1973, 0.4382, 0.3007]], "relaxed_in": "r²SCAN", "starting_structure": "a measured one from the Crystallography Open Database"}, "values": {"refractive_index_at_long_wavelengths": 1.8, "electronic_permittivity": 3.24, "refractive_index_at_589_nm": 1.83, "refractive_index_at_589_nm_by_polarisation": {"at 35° from a": 1.7, "at 35° from c": 1.87, "along b": 1.91}, "birefringence_at_long_wavelengths": 0.183, "birefringence_at_589_nm": 0.205, "abbe_number": 36, "onset_of_direct_absorption_at_1_per_μm_eV": 4.05, "onset_above_band_gap_eV": 0.02, "onset_of_direct_absorption_at_10_per_μm_eV": 4.05, "direct_absorption_at_589_nm_per_μm": 0, "efficiency_of_an_ideal_solar_cell_0.5_μm_thick_by_direct_absorption_percent": 0.0}, "ground_state": {"method": "r²SCAN", "program": "dft", "energy_above_hull_meV_per_atom": 0, "magnetic_order": "antiferromagnetic"}, "notes_on_the_results": {"notes": ["Every transition is moved up by 2.19 eV, which makes the least direct gap 4.05 eV, as in HSE06. The band gap in HSE06 is 4.03 eV, and without phonons nothing is absorbed between the two.", "The transition across r²SCAN's least direct gap is weak: its Kane energy 2|p|²/m is 0.07 eV, as a mean over polarisations. Several states lie at each end, and the Kane energy is summed over those at one end. No transition at that point up to 3.0 eV higher has a mean Kane energy of 1 eV. But absorption is strong just above that gap, so the transition across the least direct gap doesn't describe the edge.", "Some polarisation reaches 1 per μm at 4.05 eV, but from 4.16 to 4.45 eV none does, and only at 5.87 eV do they all. The first polarisation lies along b and the last at 15° from a, 88° apart. In between, the strongest absorption falls back to 0.00 per μm, at 4.24 eV.", "Up to 11 eV, the mean ε₂, smoothed, has peaks of 1.3 at 5.5 eV, 1.4 at 5.9 eV and 3.4 at 9.3 eV.", "The shift exceeds the gap that it corrects, so the strength of the absorption near the edge is uncertain. Where that absorption is strong, the index is uncertain too, even at long wavelengths. In a magnet one shift for all transitions is crude, and those within an ion's own shell, which colour many such crystals, are missing. Local fields, which are strong in a molecule or a molecular ion, would lower the index most along its bonds, and can halve the birefringence.", "A weaker band lies below the main absorption, and the onset at 1 per μm may be either's.", "The remaining notes are on the crystal's structure and ground state.", "Without a U, the gap in r²SCAN of a compound with moments on an open d shell can be several times too narrow."]}, "run_times": {"this_property": ["HSE06 single point with band energies (40 atoms, 18 k-points, bands at 2 k-points, spin-polarised): 9.2 min on 32 vCPUs (AMD EPYC).", "r²SCAN single point with independent-particle optics, 2 runs (40 atoms, 64 k-points, spin-polarised): 84 s (1 k-point for the optics, 78 empty bands) and 97 min (147 empty bands) on 16 vCPUs (AMD EPYC).", "Together these used 31 vCPU-hours."]}}